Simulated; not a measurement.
{"formula": "ErIr2Si2", "space_group": "I4/mmm", "property": "optical response and colour of a metal", "method": {"name": "r²SCAN", "program": "our DFT code", "known_error": "In our tests on 21 metals, its reflectance near 633 nm missed the measured one by 4 percentage points in the median, but by 19 to 28 in copper, TiN and AuAl₂, and in an earlier test by 38 in VN."}, "notes": ["The spectrum is that of independent particles, without local fields or spin–orbit coupling. The free electrons' damping isn't calculated, but taken as 0.1 eV. The transitions between bands are smeared by 0.1 eV, and their lifetimes, which would smooth peaks and dips, are left out.", "A reflectance is a flat surface's at normal incidence, and the colour is that of its mirror reflection in daylight. They and ε are means over polarisations. The film is free-standing and has that mean ε, and the sunlight is AM1.5G. The sphere is far smaller than the wavelength, and a value for a range is a mean over photon energy.", "The 4f electrons of Er are held in the core, so every transition from or to them is missing.", "The lowest plasmon is taken as the first energy at which ε₁ rises through zero with an ε₂ under 2, or under 5 if that zero is sharp. The strongest peak of energy loss can lie far higher. Over 8 eV ε₁ often grazes zero, so the plasmon can be many eV wide, and another zero could have counted. Its energy hasn't been tested against measurement.", "The remaining notes are on the crystal's structure and ground state.", "Er is calculated as trivalent, with its 4f electrons held in the core, so their moment and levels are left out. Its PAW file is pslibrary's, regenerated with an added f projector that was set by agreement with VASP.", "The ground state's values with spin–orbit coupling are our DFT code's without it, plus the changes that VASP finds in r²SCAN, since our DFT code can't add it with our PAW files that hold 4f electrons in the core."], "caution": "The crystal's structure or ground state is in some doubt; see the notes after the results.", "structure": {"cell": {"a": 4.048, "c": 9.86}, "sites": [["Er", "2a", 0, 0, 0], ["Ir", "4d", 0, 0.5, 0.25], ["Si", "4e", 0, 0, 0.3788]], "relaxed_in": "r²SCAN", "starting_structure": "a calculated one from the Materials Project"}, "values": {"unscreened_plasma_energy_of_free_electrons_eV": 4.54, "least_unscreened_plasma_energy_over_polarisations_eV": 3.94, "polarisation_of_plasmon_and_onset": "along c", "lowest_plasmon_eV": 18.51, "interband_onset_eV": null, "reflectance_percent": {"450 nm": 45, "550 nm": 46, "633 nm": 52, "650 nm": 52}, "permittivity_at_633_nm": {"ε1": 2.5, "ε2": 16}, "interband_ε2": {"0.5 eV": 20, "0.75 eV": 22, "1 eV": 22, "1.25 eV": 26, "1.5 eV": 18, "2 eV": 15, "3 eV": 12, "5 eV": 8.8}, "colour_CIELAB": {"L*": 74, "a*": 5, "b*": 4, "C*": 6}, "sunlight_absorbed_by_an_opaque_piece_percent": 47, "daylight_through_a_10_nm_film_percent": 32, "width_of_hyperbolic_range_eV": 0.0, "absorption_of_a_small_sphere_in_water_um2_per_um3": {"400 to 700 nm": 18, "700 to 1350 nm": 5.3}, "mean_interband_ε2_from_800_to_2500_nm": 22}, "ground_state": {"method": "r²SCAN", "program": "our DFT code", "energy_above_hull_meV_per_atom": 0, "magnetic_order_without_4f_moments": "none"}, "notes_on_the_results": {"notes": ["The free electrons' plasma energy is 4.54 eV (3.9 across c and 5.5 along c). The plasmon is given for light polarised along c, where the crystal conducts best. That polarisation's ε₁ first rises through zero at 2.81 eV, but with an ε₂ of 6.2 that is too damped to count as a plasmon. The lowest zero that is sharp, or has little loss, is the plasmon at 18.51 eV.", "Up to 8 eV, the mean ε₂ of the transitions between bands has a local peak of 26 at 1.2 eV. For light polarised along c, the ε₂ of the transitions between bands is already over 1 at 0.3 eV, the lowest energy that is looked at, so no onset is given. A clear window, in which it stays under 1 just above the plasmon, is looked for only where the plasmon lies under 5 eV.", "At 633 nm, by axis, ε is 7.7 + 18i across c and −7.8 + 11i along c. Depending on the polarisation, it reflects 47% across c and 62% along c, a contrast of 15 points.", "The absorption of a small sphere of it in water has no strong, clear peak between 0.5 and 5 eV, but rises to 39 μm² per μm³ by 5 eV. The sphere's plasmon needs ε₁ near −3.5 and a small ε₂.", "From 0.83 eV to 2.81 eV, ε₁ is negative for one polarisation and positive for another, and that is the widest of several such stretches. But to count as hyperbolic it has to be larger in size than ε₂ in both, and no such range is 0.05 eV wide. Within that stretch it comes nearest at 1.64 eV, where ε is 8.4 + 18i across c and −13 + 15i along c.", "The remaining notes are on the crystal's structure and ground state.", "Learned potentials relaxed some other structures of this formula and put them higher, and DFT didn't calculate them, so one may still be lower."]}, "run_times": {"this_property": ["Our DFT code, r²SCAN single point with independent-particle optics (5 atoms, 864 k-points, 40 empty bands): 4.0 min on 4 vCPUs (AMD EPYC)."]}}